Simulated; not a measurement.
{"formula": "Ca2HfZrO6", "space_group": "P2_1/c", "property": "point defect", "of": {"defect": "Nb on Hf's site"}, "method": {"name": "r²SCAN supercell at one k-point, searched from several starting structures in PBEsol, relaxed in VASP, given its energies by single points in our DFT code, corrected for its size, and set against HSE06's band edges", "program": "VASP 6.6.1 for the supercells' structures, with our DFT code for their energies, our DFT code for the band edges and the permittivity, and pydefect 0.10.1 for the correction", "known_error": "Twenty donors' levels were 0.15 eV from measured ones on average, but the seven deeper than 0.1 eV were 0.4 off and the worst 1.4; formation energies were 0.5 eV off for Schottky and Frenkel pairs, nearly all in halides, and a like calculation of neutral oxygen vacancies was 0.8 eV off. All those tests but the oxygen vacancies' had VASP's energies for the supercells, and not our DFT code's. The cells weren't relaxed again in our DFT code, which would usually change the energies only slightly. A capture's relaxation and emission peak are more sensitive to that."}, "notes": ["Charges from +1 to −3 were calculated, in a supercell of 80 atoms whose images lie 11.1 Å apart. There, at one mean-value k-point, away from Γ, VASP relaxed 20 defect structures with PBEsol, and then, with r²SCAN, the best at each charge that the defect held. A relaxation stops, often at its first step in the second functional, once it is predicted to gain under 4 meV more in the first or 8 meV in the second, and that gain is counted. One that runs out of steps may have up to 50 meV left. The size correction (after Kumagai and Oba) uses a static permittivity of 27 to 45 by axis.", "Each charge's spin was chosen at a k-point that splits degenerate levels, and in PBEsol unless another came close there, so a higher one may be the true one. Only the nearest neighbours are listed, so longer bonds may be left out. HSE06 often makes so wide a gap too narrow, by a few tenths of an eV or, in the widest, by over 2 eV, so levels may lie further from one edge or both than is given, and one just inside the true gap may be missed. The edges' error also passes into the formation energies of charged states, and of those with a shallow or localised carrier.", "The remaining notes are on the crystal's structure and ground state.", "The gap in r²SCAN is typically 20 to 30% too narrow, by our tests."], "caution": "Some of these results are doubtful; see the notes after them.", "structure": {"cell": {"a": 5.567, "b": 5.753, "c": 9.737, "beta": 124.85}, "sites": [["Ca", "4e", 0.2367, 0.051, 0.7501], ["Hf", "2a", 0, 0, 0], ["Zr", "2d", 0.5, 0, 0.5], ["O", "4e", 0.1407, 0.2016, 0.4436], ["O", "4e", 0.2449, 0.6998, 0.444], ["O", "4e", 0.3549, 0.0401, 0.2489]], "relaxed_in": "r²SCAN", "starting_structure": "a calculated one from the Alexandria database"}, "values": {"host_band_gap_eV": 5.86, "stable_charges": [1, 0, -1, -2], "further_charges_may_be_stable": true, "transition_levels": [{"charges": "+1/0", "above_valence_band_eV": 4.57, "below_conduction_band_eV": 1.28}, {"charges": "0/-1", "above_valence_band_eV": 4.92, "below_conduction_band_eV": 0.94}, {"charges": "-1/-2", "above_valence_band_eV": 5.45, "below_conduction_band_eV": 0.4}], "formation_energy_with_fermi_level_at_valence_band_top_eV": {"+1": -3.95, "0": 0.63, "-1": 5.55, "-2": 11.0, "-3": 17.53}, "formation_energy_with_fermi_level_in_mid_gap_eV": -1.02, "growth_for_these_energies": {"favours_the_defect": "most", "chemical_potentials_from_elements_at_0_K_eV": {"Nb": -0.9, "Hf": -3.56}, "in_equilibrium_with": ["solid CaHfO₃ from the Materials Project", "solid Ca₂Nb₂O₇ from the Materials Project", "solid CaNb₂O₄ from the Materials Project", "solid Ca₄Nb₂O₉ from the Materials Project"]}, "unpaired_electrons": {"+1": 0, "0": 1, "-1": 2, "-2": 3}, "capture_of_a_carrier": {"charge_before": 0, "captures": "hole", "zero_phonon_line_eV": 4.57, "relaxation_energy_eV": 1.01, "mean_phonon_energy_meV": 83, "huang_rhys_factor": null, "classical_barrier_to_nonradiative_capture_eV": null, "emission_peak_if_radiative_eV": 3.56, "emission_width_at_300_K_eV": 0.71}}, "ground_state": {"method": "r²SCAN", "program": "our DFT code", "energy_above_hull_meV_per_atom": 0, "magnetic_order": "none"}, "notes_on_the_results": {"notes": ["Aligned by the mean electrostatic potential, HSE06's valence-band top lies 0.73 eV below r²SCAN's, and its conduction-band bottom 0.33 eV above r²SCAN's, whose gap is 4.79 eV with the supercell's settings. These values leave out spin–orbit coupling, which narrows the ground state's gap by 0.03 eV. Unless it is said below, a deep level stays put while those edges move, so its depth changes by that edge's shift.", "The formation energies and levels are from single points in our DFT code with r²SCAN, at the same k-point, on the structures that VASP relaxed: the perfect cell's and the defect's at charges of +1, 0, −1, −2 and −3. The elements' energies are our DFT code's too, as the chemical potentials are. The structures, the spins, the orbitals that decide which states count and the relaxation that follows a capture are VASP's. So are r²SCAN's own gap and band edges above, and the energy by which the perfect crystal traps a carrier, which therefore compares only roughly with the energies here.", "At a charge of +1, it has 6 O at 2.02 Å, where Hf had 6 O at 2.08 Å. At a charge of 0, with one unpaired electron and 82% of the atoms' spin on one Nb, it has 6 O at 2.03 to 2.11 Å, where Hf had 6 O at 2.08 Å. At a charge of −1, with two unpaired electrons and 83% of the atoms' spin on one Nb, it has 6 O at 2.12 to 2.15 Å, where Hf had 6 O at 2.08 Å. At a charge of −2, with three unpaired electrons and 78% of the atoms' spin on one Nb, it has 6 O at 2.17 Å, where Hf had 6 O at 2.08 Å.", "At a charge of 0 the defect can capture a hole from the valence-band top, which frees 4.57 eV. The atoms then move, by 1.2 amu^½ Å in mass-weighted distance, and give 1.01 eV to phonons, so the emission peaks at 3.56 eV. Of that relaxation, 0.40 eV is the correction for the cell's size, mostly for the ions' polarisation beyond it. The motion and its forces are only those within the cell. By the forces that set off that motion, the phonons' mean energy is 83 meV. That makes the band 0.68 eV wide at half its height in the cold, and 0.71 eV at 300 K. The classical barrier to capture and the Huang–Rhys factor are too sensitive to the small forces that were left on the initial structure to be given. Any error in HSE06's gap passes into these energies. Stiff modes rule the phonons' mean energy, so a Huang–Rhys factor made from it would be a lower bound. This isn't the light of a transition within Nb's own d or f shells, which wasn't calculated. The hole is taken from its band's edge, though by this method it first traps itself in this crystal, by 0.66 eV, which would lower the zero-phonon line by as much. In our tests in GaN, this method's emission peaks were 0.15 to 0.9 eV too low.", "Where Nb has a partly filled d or f shell, its levels are less sure, since r²SCAN misplaces such a shell. At a charge of −3 a state with two unpaired electrons lay lowest in PBEsol, but had some of its charge in a band. So the one that was kept, with no unpaired electrons, may be an excited state, and that charge more stable than it seems.", "O₂ is taken as no richer than at 1000 K and 1 bar, and all else is at 0 K. With the Fermi level less than 3.95 eV above the valence-band top, or less than 0.36 eV below the conduction-band bottom, its energy is below zero, so it would form until it had pushed the Fermi level back."]}, "run_times": {"this_property": ["Our DFT code, r²SCAN single point (20 atoms, 36 k-points): 16 s on 4 vCPUs (Intel Xeon).", "Our DFT code, HSE06 single point with band energies (20 atoms, 24 k-points, bands at 3 k-points): 71 s on 16 vCPUs (AMD EPYC).", "Our DFT code, r²SCAN single point with band energies (20 atoms, 72 k-points, bands at 4 k-points): 28 s on 4 vCPUs (Intel Xeon).", "Our DFT code, r²SCAN DFPT Γ-point phonons, permittivity and Born charges with their ground state (20 atoms, 36 k-points, further k-points of its own for the field's response): 61 s on 16 vCPUs (AMD EPYC).", "pydefect, finite-size charge corrections, 25 runs: 2 to 3 s each on 4 vCPUs (AMD EPYC), summing to 52 s.", "Our DFT code, r²SCAN single point, 6 runs (80 atoms, 1 k-point): from 23 s to 2.5 min (spin-polarised, charged cell) on 4 vCPUs (Intel Xeon), summing to 8.8 min.", "Its runs, timed or not, include those on the perfect crystal, and any on an element, but not those behind its hull of competing phases."]}}